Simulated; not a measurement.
{"formula": "TiCo2Al3", "space_group": "P4/mmm", "property": "magnetic ground state among collinear orders", "method": {"name": "r²SCAN", "program": "dft", "known_error": "On metals of V to Ni other than oxides and halides in our tests, it told rightly whether a magnet has a net moment or is an antiferromagnet in 82 of 96, made strong magnets' net moments 14% too large on average, and gave moments to 13 of 22 that have no magnetic order. Its competing phases and elements may have used any of our builds. Put on one zero, their energies agreed within 0.13 meV per atom in nine of ten, but about one magnetic run in fifty ended in another state."}, "notes": ["The moments are spins alone, and a site's is that within a sphere whose radius is about 0.4 of its atom's shortest bond.", "r²SCAN puts the magnetic metals Cr, Fe and Co too low in energy beside many of their compounds, so one that has been made can seem unstable, most of all where that element is among its competing phases.", "Plain r²SCAN's moments in the antiferromagnetic metals that we tested were about right where the measured ones are large, but 1 to 2 μB too high where those are about 2 μB or less. Plain r²SCAN also gives moments, small or large, to many metals that have no magnetic order."], "caution": "Some of these results are doubtful; see the notes after them.", "structure": {"cell": {"a": 2.837, "c": 9.638}, "sites": [["Ti", "1a", 0, 0, 0], ["Co", "2g", 0, 0, 0.352], ["Al", "1d", 0.5, 0.5, 0.5], ["Al", "2h", 0.5, 0.5, 0.2065]], "relaxed_in": "r²SCAN", "starting_structure": "a calculated one from the Alexandria database"}, "values": {"magnetic_order": "antiferromagnetic", "kind_of_order_is_decided_in_this_method": true, "net_moment_μB_per_formula_unit": 0.0, "site_moments_μB": {"Co": [0.66, -0.66]}, "list_of_orders": [{"order": "spins opposed in half of the Ti–Ti pairs at 2.82 Å, half of the Co–Co pairs at 2.82 Å, none at 2.86 Å and none at 6.85 Å (0.2 μB on Ti)", "energy_meV_per_magnetic_atom": -8.7}, {"order": "the ground state's order (spins opposed in half of the Co–Co pairs at 2.82 Å, none at 2.86 Å and all at 6.85 Å)", "energy_meV_per_magnetic_atom": -8.4}, {"order": "spins opposed in half of the Co–Co pairs at 2.82 Å, all at 2.86 Å and all at 6.85 Å", "energy_meV_per_magnetic_atom": -1.6}, {"order": "parallel spins (0.1 μB on Ti and 0.2 μB on Co)", "energy_meV_per_magnetic_atom": 0}, {"order": "spins opposed in all of the Ti–Ti pairs at 2.82 Å, all of the Co–Co pairs at 2.82 Å, none at 2.86 Å and none at 6.85 Å (0.3 μB on Ti and 0.4 μB on Co)", "energy_meV_per_magnetic_atom": 3.1}]}, "ground_state": {"method": "r²SCAN", "program": "dft", "energy_above_hull_meV_per_atom": 40}, "notes_on_the_results": {"notes": ["By their coarse meshes of k-points, the list's energies can be several meV off.", "Spins are opposed in half of the Co–Co pairs at 2.84 Å and in none at 2.85 Å.", "This is the lowest state found from 13 collinear starts. The list's distances and energies, per Co, are from rougher runs with fewer k-points, on the structure relaxed from parallel spins. With the two compared states relaxed and with the full k-points, this state lies 14.1 meV per Co below parallel spins. The order that is lowest in the list has no final run to set against this one, so the pattern of the opposed spins is in doubt. The list leaves out further states, from −0.9 up.", "In its magnetic order, a distortion strains the crystal by up to 0.8%, which is averaged out in the structure that is given."]}}